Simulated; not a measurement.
{"formula": "LiBeSb", "space_group": "P6_3mc", "property": "band gap", "method": {"name": "HSE06, without phonons or spin–orbit coupling, but for the values that name the coupling", "program": "dft", "known_error": "In our tests on 150 semiconductors to which it gave 1 to 4 eV, HSE06 missed the measured gap by 0.3 eV on average, and was up to about 1 eV too narrow in ionic ones."}, "notes": ["The change that spin–orbit coupling makes to the gap is from HSE06 made self-consistent with it.", "In our tests on 16 gaps under 4 eV, HSE06 with the coupling was 0.2 eV narrower than measured on average, and it can be 1 eV narrower in an ionic crystal.", "The remaining notes are on the crystal's structure and ground state.", "A real form can lie above another if it is made at high pressure or temperature. DFT can also misrank two forms, as r²SCAN puts rutile above anatase, and hcp Co above bcc."], "structure": {"cell": {"a": 4.162, "c": 6.768}, "sites": [["Li", "2a", 0, 0, 0], ["Be", "2b", "1/3", "2/3", 0.1484], ["Sb", "2b", "1/3", "2/3", 0.7649]], "relaxed_in": "r²SCAN", "starting_structure": "a measured one from the Crystallography Open Database"}, "values": {"band_gap_eV": 1.33, "gap_type": "indirect", "valence_top_at": "Γ", "conduction_bottom_at": "M", "least_direct_gap_eV": 1.77, "least_direct_gap_at": "Γ", "band_gap_with_spin_orbit_eV": 1.13, "least_direct_gap_with_spin_orbit_eV": 1.56}, "ground_state": {"method": "r²SCAN", "program": "dft", "energy_above_hull_meV_per_atom": 15, "band_gap_eV": 1.12, "band_gap_with_spin_orbit_eV": 0.94, "magnetic_order": "none"}, "notes_on_the_results": {"notes": ["The remaining notes are on the crystal's structure and ground state.", "The crystal lies 15 meV per atom above another structure of this formula, one from the Materials Project in space group F-43m."]}, "run_times": {"this_property": ["HSE06 single point with band energies, 2 runs (6 atoms): 8 s (48 k-points, bands at 1 k-point) and 16 s (196 k-points, bands at 3 k-points) on 16 vCPUs (AMD EPYC).", "HSE06+SOC single point with band energies (6 atoms, 48 k-points, bands at 1 k-point): 29 s on 16 vCPUs (AMD EPYC).", "Together these used 14 vCPU-minutes."]}}